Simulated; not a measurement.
{"formula": "ZrF4·3H2O", "space_group": "P2_1/c", "property": "Bader charges", "method": {"name": "r²SCAN+rVV10, with Bader's analysis of the density", "program": "our DFT code", "known_error": "In our tests on over 100 crystals, our DFT code's and VASP's mean charges of an element differed by 0.01 e in the median, and by about 0.3 e at most, in perchlorates, where our DFT code's match a calculation with all the electrons."}, "notes": ["Sites are numbered by element in the order of the structure's list, and are given only where an element's atoms differ by 0.05 e or more.", "A Bader charge is not an oxidation state: in a salt it's usually smaller, and in an alloy it also counts how the atoms share the space.", "Our own script averages the atoms' charges, and gives any maximum of the density on a bond between two like atoms of a non-metal or metalloid to those atoms.", "The remaining notes are on the crystal's structure and ground state.", "The gap in r²SCAN+rVV10 is typically 20 to 30% too narrow, by our tests."], "values": {"mean_charges_e": {"Zr": 2.88, "O": -1.26, "H": 0.65, "F": -0.76}, "charges_of_unlike_sites_e": {"O1": -1.22, "O2": -1.28, "O3": -1.27}, "mean_basin_volumes_Å3": {"Zr": 9.3, "O": 17.1, "H": 1.7, "F": 14.2}}, "structure": {"cell": {"a": 6.767, "b": 10.172, "c": 7.671, "beta": 104.35}, "sites": [["Zr", "4e", 0.2408, 0.0419, 0.4635], ["O", "4e", 0.2632, 0.6321, 0.443], ["O", "4e", 0.2484, 0.6298, 0.7898], ["O", "4e", 0.2916, 0.245, 0.9911], ["H", "4e", 0.1171, 0.6178, 0.3907], ["H", "4e", 0.2322, 0.1951, 0.0754], ["H", "4e", 0.2697, 0.628, 0.6671], ["H", "4e", 0.2832, 0.1898, 0.8839], ["H", "4e", 0.2718, 0.7192, 0.8417], ["H", "4e", 0.3266, 0.5663, 0.3829], ["F", "4e", 0.0646, 0.6079, 0.0467], ["F", "4e", 0.1318, 0.1062, 0.2037], ["F", "4e", 0.2732, 0.087, 0.7281], ["F", "4e", 0.4833, 0.58, 0.1131]], "relaxed_in": "r²SCAN+rVV10", "starting_structure": "a calculated one from the Materials Project"}, "ground_state": {"method": "r²SCAN+rVV10", "program": "our DFT code", "energy_above_hull_meV_per_atom": 0, "magnetic_order": "none"}, "run_times": {"this_property": ["Our DFT code, r²SCAN+rVV10 single point with Bader charges (56 atoms, 90 k-points): 34 s on 16 vCPUs (AMD EPYC)."]}}